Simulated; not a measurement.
{"formula": "Ti3Co2Pt", "space_group": "P4/mmm", "property": "relaxed structure and formation energy", "method": {"name": "r²SCAN", "program": "dft", "known_error": "On magnetic metals in our tests, it missed measured formation enthalpies by 0.08 eV per atom and volumes by 2% on average. Its competing phases and elements may have used any of our builds. Put on one zero, their energies agreed within 0.13 meV per atom in nine of ten, but about one magnetic run in fifty ended in another state."}, "notes": ["A learned potential took the relaxation's first steps, and DFT finished it. No distortion of lower symmetry was looked for, except any that an order of spins or orbitals brings, so the crystal may be unstable against one.", "The values with spin–orbit coupling rest on a further run, with no atom moved and the spins started along c. All the others leave it out.", "The hull is built from a list of measured and predicted phases of these elements, in the same method. Most of those were relaxed by a learned potential and then loosely by DFT, which in a few left the potential's cell as it was.", "In our tests the cohesive energies of 22 transition metals missed by 0.4 eV per atom on average, and a compound carries its elements' errors in proportion.", "The states at the Fermi level are averaged over about 0.1 eV.", "A label such as Ti1 counts that element's sites, in the structure's order.", "The formation energy is relative to ω-Ti (lower in r²SCAN than its usual form), ferromagnetic fcc Co (lower in r²SCAN than its usual form) and fcc Pt.", "Our list of phases has no other structure of this formula, so none was compared.", "r²SCAN puts the magnetic metals Cr, Fe and Co too low in energy beside many of their compounds, so one that has been made can seem unstable, most of all where that element is among its competing phases. In our tests, the formation energies of CoSb, Co₂P, Zr₂Co, HfCo₂, FeGe, FeSi and Cr₃Si lay about 0.1 to 0.2 eV per atom above measured ones, but those of Pt's alloys with Cr or Fe (CrPt₃, FePt, FePt₃ and Fe₃Pt) lay about as far below.", "r²SCAN can give a metal moments that are too large, or that the real one lacks, and can choose the wrong order."], "caution": "Some of these results are doubtful; see the notes after them.", "values": {"formation_energy_eV_per_atom": -0.559, "energy_above_hull_meV_per_atom": 48, "cohesive_energy_eV_per_atom": 5.42, "band_gap_eV": 0.0, "states_at_fermi_level_per_eV_per_atom": 0.89, "unenhanced_sommerfeld_coefficient_mJ_per_K2_per_mol_of_atoms": 2.09, "density_g_per_cm3": 8.89, "volume_Å3_per_atom": 14.22, "magnetic_order": "ferromagnetic", "kind_of_order_is_decided_in_this_method": false, "net_moment_μB_per_formula_unit": 2.86, "formation_energy_with_spin_orbit_eV_per_atom": -0.558, "band_gap_with_spin_orbit_eV": 0.0, "states_at_fermi_level_with_spin_orbit_per_eV_per_atom": 0.88, "dimensions_of_bonding": 3, "is_polar": false, "nearest_neighbours_Å": {"Ti–Co": 2.59, "Ti–Pt": 2.71}, "neighbours": {"Ti1": "8 Co at 2.63 Å and 6 Ti (2 at 2.89 and 4 at 3.08 Å)", "Ti2": "4 Co at 2.59 Å, 4 Pt at 2.71 Å and 6 Ti (1 at 2.89, 4 at 3.08 and 1 at 3.23 Å)", "Co": "8 Ti (4 at 2.59 and 4 at 2.63 Å), 1 Co at 2.97 Å and 1 Pt at 3.02 Å", "Pt": "8 Ti at 2.71 Å, 2 Co at 3.02 Å and 4 Pt at 3.08 Å"}, "lowest_mixture_of_other_formulas": [{"formula": "TiCo", "space_group": "Pm-3m", "share_of_atoms": 0.667, "formation_energy_eV_per_atom": -0.408, "structure_is_from": "the Materials Project"}, {"formula": "TiPt", "space_group": "P2_1/m", "share_of_atoms": 0.333, "formation_energy_eV_per_atom": -1.005, "structure_is_by_analogy": true}], "energy_above_that_mixture_meV_per_atom": 48}, "structure": {"cell": {"a": 3.076, "c": 9.015}, "sites": [["Ti", "1a", 0, 0, 0], ["Ti", "2g", 0, 0, 0.3209], ["Co", "2h", 0.5, 0.5, 0.1649], ["Pt", "1d", 0.5, 0.5, 0.5]], "relaxed_in": "r²SCAN", "before_relaxation": {"source": "a calculated one from the Alexandria database", "space_group": "P4/mmm", "cell": {"a": 2.866, "c": 10.199}, "sites": [["Ti", "1a", 0, 0, 0], ["Ti", "2g", 0, 0, 0.3096], ["Co", "2h", 0.5, 0.5, 0.1485], ["Pt", "1d", 0.5, 0.5, 0.5]]}}, "notes_on_the_results": {"notes": ["The crystal's relaxation moved far from the starting structure.", "The magnetic order is undecided, since the lowest states are too close to rank with confidence."]}, "run_times": {"relaxation_and_ground_state": ["The learned potential PET-OMat, first guess at the structure, which DFT may not use (6 atoms): 9 s on 4 vCPUs (AMD EPYC).", "r²SCAN single point, 25 runs: from 8 s (6 atoms, 128 k-points, spin-polarised) to 29 s (6 atoms, 1,014 k-points, spin-polarised) on 4 vCPUs (AMD EPYC), summing to 7.2 min.", "r²SCAN single point, 6 runs (12 atoms, spin-polarised): from 10 s to 14 s (both of those: 256 k-points, light settings) on 16 vCPUs (AMD EPYC), summing to 69 s.", "r²SCAN relaxation, 8 runs (spin-polarised): from 8 s (6 atoms, 432 k-points, 5 steps) to 37 s (12 atoms, 242 k-points, 11 steps) on 16 vCPUs, summing to 2.6 min.", "r²SCAN single point (6 atoms, 512 k-points, spin-polarised, light settings): 22 s on 4 vCPUs (AMD EPYC).", "r²SCAN single point with band energies (6 atoms, 1,014 k-points, bands at 234 k-points, spin-polarised): 10 s on 16 vCPUs (AMD EPYC).", "r²SCAN single point with density of states (6 atoms, 200 k-points, 1,600-point k-mesh for the density of states, spin-polarised): 17 s on 4 vCPUs (AMD EPYC).", "r²SCAN+SOC single point with density of states (6 atoms, 200 k-points, 1,600-point k-mesh for the density of states): 16 s on 16 vCPUs (AMD EPYC).", "Together these used 99 vCPU-minutes."]}}